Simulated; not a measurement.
{"material": "amorphous SiO₂/largely crystalline HfO₂ with an oxide layer of 50% Sn and 50% Zr", "family": "dipole layers between amorphous silica and largely crystalline hafnia", "design": {"dopant": "Zr", "codopant": "Sn", "share": 50}, "added_cations_1e14_per_cm2": {"Sn": 3.63, "Zr": 3.63}, "method": "Learned potentials made this structure. NEP89 quenched the two films, and PET-MAD relaxed them, and then, with every mass set to 25 u, melted the middle of the stack at 5000 K, held it at 3200 K for 4.5 ps, cooled it to 1400 K in 9 ps and then to 100 K, and relaxed it. r²SCAN at 500 eV (PAW, Γ point, dipole correction) then relaxed it for up to 12 steps, towards 0.12 eV/Å. Atoms tagged 0 stayed where the potentials put them, and those tagged 2 moved as one body. The undoped stacks' and crystalline oxides' values were calculated beforehand in the DFT code, with the same PAW files. A threshold shift is the vacuum step of a blank, which is the same stack with a layer of HfO₂, less this stack's.", "check_against_measurements": "This method missed its check: for six elements, differences between mean shifts were 0.32 V off, where 0.25 was allowed and predicting no change gives 0.44. That supports a large change's direction, and not its size. The other quantities are unchecked. No measured shift was compared for Sn. No measured shift was compared for Zr.", "limits": "There is no silicon channel, gate metal or fixed charge, and the layer was put at the interface by hand. The potentials have no explicit long-range electrostatics. PET-MAD's energies favour large dipoles more than r²SCAN's do, so it probably exaggerates differences between layers. The slab's free faces can set its gap. The melt's height is fixed by an assumed volume for each oxide, which the added thickness mostly repeats.", "note": "This is one small glass. Its step scatters from glass to glass by 0.6 to 1.2 V, depending on the layer, so only the mean of many is a prediction. A state's shares are as the DFT code divides it among the atoms, and another division would give other shares.", "zero_of_the_shifts": "The blank only adds HfO₂ to HfO₂, which should shift nothing, yet its vacuum step lies 0.26 ± 0.05 V from that of the stack with no layer, for an unknown cause. So the zero of these shifts is unsure by about that much, and those from the blank were mostly more negative than the measured ones. This layer's mean shift is negative from the blank and positive from the stack with no layer, so the calculation doesn't show which way it moves a threshold.", "threshold_shift_of_all_cells_V": {"mean": -0.092, "standard_error": 0.066, "cells": 121, "mean_from_the_stack_with_no_layer": 0.193}, "r2SCAN": {"vacuum_step_hafnia_less_silica_eV": -0.92, "slab_gap_eV": 2.8, "highest_filled_state_shares": {"O": 0.95, "Si": 0.0, "Hf": 0.05, "Zr": 0.0, "Sn": 0.0}, "lowest_empty_state_shares": {"O": 0.55, "Si": 0.04, "Hf": 0.01, "Zr": 0.02, "Sn": 0.37}, "threshold_shift_V": -0.087, "largest_force_left_eV_per_angstrom": 0.081, "dopants": {"Sn": {"effective_coordination_number": 5.23, "oxygen_bond_angstrom": 2.056, "share_of_its_oxygens_on_Si": 0.25, "share_of_its_oxygens_on_Hf": 0.55}, "Zr": {"effective_coordination_number": 5.4, "oxygen_bond_angstrom": 2.095, "share_of_its_oxygens_on_Si": 0.1, "share_of_its_oxygens_on_Hf": 0.67}}, "Si_O_Si_bridges": 45, "oxygens_on_one_Si": 6, "O_O_bonds": 0}, "structure_from_the_learned_potentials": {"cell_angstrom": [10.5, 10.5, 29.0], "elements": "O Si O Si O O O O O O Si O Si O O O O Si O Si O O O Si O O Si O O O O Si Si Si O O Si O Si O O O O O O O Si Si Si O Si O Si Si O Si O O O O Si O Si Si O O O O O O Si O O Hf O O Hf Hf Hf Hf O Hf O O Hf O Hf Hf Hf Hf O Hf O O O Hf O O Hf Hf O O O O O O O O O O O Hf Hf O O O O O Hf O Hf Hf O Hf Hf O O O Hf O O O O O O O Hf O O O O O O O O Zr O O O Sn O O O O Sn O O O O O O O Sn Sn Zr O Zr Zr", "tags": "011100111010010010100100011001100000111000110001110100000111101111111011211212222112122221111221122112222122121211212221211211122221121111121211111111111111111111111111", "positions_angstrom": [[3.092, 1.121, 7.492], [0.323, 8.692, 11.338], [5.326, 5.741, 9.756], [5.85, 9.039, 10.722], [2.183, 6.984, 5.7], [3.866, 6.94, 7.741], [1.727, 2.216, 9.466], [10.36, 7.708, 10.157], [2.874, 0.926, 11.462], [9.058, 6.115, 8.41], [2.85, 9.969, 10.708], [5.565, 9.463, 7.333], [1.804, 0.98, 8.457], [0.521, 5.183, 10.089], [3.583, 2.873, 5.678], [0.832, 9.074, 6.339], [9.528, 1.688, 9.744], [8.568, 6.41, 6.899], [2.063, 10.122, 9.297], [7.041, 9.083, 7.895], [3.903, 4.361, 7.975], [10.04, 8.243, 12.669], [1.005, 6.893, 8.012], [4.42, 4.039, 6.46], [9.868, 6.897, 6.01], [5.532, 7.707, 11.53], [7.032, 1.094, 11.627], [9.535, 0.22, 5.331], [8.294, 2.97, 7.96], [0.566, 2.06, 11.859], [4.402, 9.659, 10.396], [8.001, 0.454, 5.864], [0.483, 0.132, 6.066], [3.167, 1.306, 5.887], [6.786, 10.088, 5.126], [8.024, 4.979, 6.277], [1.852, 5.138, 11.08], [7.38, 5.987, 11.394], [8.229, 4.713, 11.912], [7.524, 7.674, 7.141], [7.779, 2.079, 5.685], [0.487, 0.898, 7.512], [6.843, 8.827, 9.456], [9.611, 5.3, 12.428], [7.997, 10.326, 7.393], [5.934, 3.531, 6.667], [3.774, 6.914, 6.097], [8.219, 2.59, 9.529], [1.979, 2.223, 11.068], [1.96, 8.839, 11.502], [7.532, 3.424, 6.609], [5.152, 5.361, 12.581], [3.947, 5.738, 8.848], [5.308, 9.598, 5.736], [4.627, 8.132, 5.385], [0.841, 7.464, 6.488], [4.285, 0.281, 5.319], [6.948, 1.681, 10.092], [6.782, 9.967, 11.683], [10.295, 10.163, 10.995], [9.881, 1.177, 11.226], [4.343, 5.45, 5.633], [10.472, 6.428, 9.184], [5.763, 6.119, 11.296], [8.328, 3.804, 10.581], [1.518, 5.594, 12.636], [2.547, 3.686, 11.348], [2.881, 5.942, 10.089], [8.568, 1.283, 12.162], [1.712, 0.873, 5.254], [0.206, 5.227, 13.614], [6.011, 1.752, 12.65], [3.715, 3.192, 21.868], [6.548, 8.37, 18.32], [2.702, 4.887, 16.532], [8.915, 8.439, 23.822], [1.181, 8.443, 18.565], [10.212, 3.188, 23.45], [2.301, 8.44, 22.349], [4.964, 3.188, 23.452], [6.436, 10.188, 22.06], [6.453, 1.666, 18.317], [7.722, 10.284, 14.405], [8.964, 6.687, 21.864], [9.093, 10.214, 19.686], [8.915, 1.441, 23.822], [10.212, 6.687, 23.45], [10.213, 10.187, 23.451], [7.549, 1.438, 22.346], [3.811, 3.156, 16.373], [2.451, 8.742, 20.144], [3.805, 3.261, 19.819], [2.417, 2.998, 18.167], [8.964, 10.187, 21.865], [3.666, 8.441, 23.825], [6.342, 5.039, 18.774], [10.061, 9.688, 17.9], [3.666, 4.945, 23.826], [2.3, 4.941, 22.35], [1.39, 4.955, 18.358], [10.406, 6.186, 14.892], [0.856, 4.938, 23.872], [3.666, 1.441, 23.825], [8.916, 4.94, 23.823], [1.187, 6.69, 22.061], [10.319, 4.899, 19.759], [8.966, 3.188, 21.864], [6.109, 8.437, 23.87], [7.88, 1.454, 20.2], [6.437, 3.188, 22.061], [10.276, 1.494, 19.286], [4.963, 10.187, 23.451], [8.729, 10.245, 16.306], [10.152, 1.268, 16.232], [6.108, 1.438, 23.873], [10.285, 8.397, 20.029], [1.186, 3.188, 22.063], [1.187, 10.19, 22.062], [7.55, 4.938, 22.347], [7.627, 3.315, 18.345], [2.299, 1.439, 22.35], [9.206, 6.62, 19.729], [7.687, 8.532, 20.04], [7.549, 8.439, 22.347], [3.603, 10.364, 19.778], [2.394, 4.696, 20.091], [4.868, 9.589, 18.25], [3.715, 10.189, 21.866], [4.963, 6.687, 23.45], [6.436, 6.688, 22.06], [3.715, 6.691, 21.866], [7.857, 4.975, 20.246], [7.605, 10.478, 18.143], [0.858, 8.438, 23.874], [0.058, 3.739, 14.342], [2.566, 1.483, 20.282], [9.128, 3.199, 19.731], [5.257, 6.782, 18.222], [10.349, 6.761, 17.886], [0.858, 1.437, 23.874], [5.215, 4.65, 20.246], [6.108, 4.937, 23.872], [5.089, 1.401, 16.869], [7.611, 6.883, 14.305], [7.658, 1.767, 15.929], [3.77, 6.654, 16.763], [10.4, 3.583, 17.489], [8.037, 4.863, 15.887], [7.577, 3.975, 13.221], [1.06, 1.54, 17.647], [2.58, 1.517, 16.081], [3.108, 8.414, 16.198], [4.829, 10.438, 14.742], [5.064, 1.48, 19.7], [6.169, 1.374, 14.577], [9.569, 8.669, 15.346], [4.994, 3.678, 17.948], [2.317, 6.771, 18.282], [5.139, 5.896, 15.591], [7.802, 6.541, 18.248], [7.48, 8.456, 16.627], [5.249, 3.238, 14.906], [6.272, 5.067, 14.251], [8.398, 8.571, 13.654], [3.784, 10.296, 16.372], [2.197, 10.346, 18.11], [9.293, 3.254, 15.788], [8.906, 6.781, 16.164]]}, "structure_after_r2SCAN": {"cell_angstrom": [10.5, 10.5, 29.0], "elements": "O Si O Si O O O O O O Si O Si O O O O Si O Si O O O Si O O Si O O O O Si Si Si O O Si O Si O O O O O O O Si Si Si O Si O Si Si O Si O O O O Si O Si Si O O O O O O Si O O Hf O O Hf Hf Hf Hf O Hf O O Hf O Hf Hf Hf Hf O Hf O O O Hf O O Hf Hf O O O O O O O O O O O Hf Hf O O O O O Hf O Hf Hf O Hf Hf O O O Hf O O O O O O O Hf O O O O O O O O Zr O O O Sn O O O O Sn O O O O O O O Sn Sn Zr O Zr Zr", "tags": "011100111010010010100100011001100000111000110001110100000111101111111011211212222112122221111221122112222122121211212221211211122221121111121211111111111111111111111111", "positions_angstrom": [[3.092, 1.121, 7.492], [0.248, 8.771, 11.257], [5.371, 5.772, 9.649], [5.809, 9.05, 10.687], [2.183, 6.984, 5.7], [3.866, 6.94, 7.741], [1.756, 2.214, 9.481], [10.384, 7.664, 10.162], [2.914, 0.955, 11.456], [9.058, 6.115, 8.41], [2.827, 9.996, 10.72], [5.565, 9.463, 7.333], [1.804, 0.98, 8.457], [0.568, 5.149, 10.02], [3.583, 2.873, 5.678], [0.832, 9.074, 6.339], [9.626, 1.901, 9.752], [8.568, 6.41, 6.899], [2.089, 10.123, 9.284], [7.041, 9.083, 7.895], [3.903, 4.361, 7.975], [9.79, 8.494, 12.512], [1.005, 6.893, 8.012], [4.42, 4.039, 6.46], [9.868, 6.897, 6.01], [5.477, 7.719, 11.473], [7.064, 1.102, 11.552], [9.535, 0.22, 5.331], [8.294, 2.97, 7.96], [0.603, 1.975, 11.899], [4.383, 9.692, 10.387], [8.001, 0.454, 5.864], [0.483, 0.132, 6.066], [3.167, 1.306, 5.887], [6.786, 10.088, 5.126], [8.024, 4.979, 6.277], [1.848, 5.176, 11.067], [7.376, 6.074, 11.303], [8.199, 4.801, 11.853], [7.524, 7.674, 7.141], [7.779, 2.079, 5.685], [0.487, 0.898, 7.512], [6.844, 8.853, 9.462], [9.618, 5.419, 12.202], [7.997, 10.326, 7.393], [5.934, 3.531, 6.667], [3.774, 6.914, 6.097], [8.219, 2.609, 9.514], [1.992, 2.234, 11.087], [1.88, 8.923, 11.528], [7.532, 3.424, 6.609], [5.15, 5.343, 12.41], [3.947, 5.738, 8.848], [5.308, 9.598, 5.736], [4.627, 8.132, 5.385], [0.841, 7.464, 6.488], [4.285, 0.281, 5.319], [7.045, 1.541, 9.977], [6.757, 9.952, 11.703], [10.292, 10.206, 10.691], [9.925, 1.184, 11.151], [4.343, 5.45, 5.633], [10.478, 6.41, 9.17], [5.768, 6.153, 11.18], [8.134, 3.792, 10.598], [1.494, 5.76, 12.572], [2.491, 3.717, 11.406], [2.926, 5.949, 10.109], [8.606, 1.183, 12.092], [1.712, 0.873, 5.254], [0.12, 5.429, 13.473], [6.044, 1.942, 12.411], [3.434, 3.625, 21.502], [6.254, 8.783, 17.995], [2.425, 5.289, 16.191], [8.634, 8.872, 23.456], [0.901, 8.86, 18.238], [9.931, 3.62, 23.084], [2.02, 8.873, 21.984], [4.683, 3.621, 23.086], [6.155, 10.621, 21.694], [6.197, 2.084, 17.959], [7.377, 10.563, 14.23], [8.683, 7.12, 21.498], [8.809, 10.628, 19.351], [8.634, 1.874, 23.456], [9.931, 7.12, 23.084], [9.932, 10.62, 23.085], [7.268, 1.871, 21.981], [3.58, 3.61, 15.988], [2.17, 9.167, 19.785], [3.558, 3.678, 19.459], [2.195, 3.426, 17.814], [8.683, 10.62, 21.499], [3.385, 8.874, 23.46], [6.113, 5.432, 18.36], [9.77, 10.056, 17.581], [3.385, 5.378, 23.46], [2.019, 5.374, 21.985], [1.127, 5.378, 18.008], [10.164, 6.385, 14.705], [0.575, 5.371, 23.506], [3.385, 1.874, 23.459], [8.635, 5.373, 23.457], [0.906, 7.123, 21.695], [10.059, 5.316, 19.416], [8.685, 3.621, 21.498], [5.828, 8.87, 23.504], [7.602, 1.878, 19.836], [6.156, 3.62, 21.696], [10.012, 1.892, 18.929], [4.682, 10.62, 23.085], [8.478, 10.635, 16.023], [9.903, 1.655, 15.923], [5.827, 1.871, 23.507], [10.018, 8.806, 19.707], [0.906, 3.621, 21.697], [0.906, 10.623, 21.696], [7.269, 5.371, 21.981], [7.399, 3.71, 17.988], [2.018, 1.872, 21.985], [8.942, 7.029, 19.405], [7.401, 8.956, 19.703], [7.268, 8.872, 21.981], [3.316, 10.792, 19.416], [2.144, 5.125, 19.718], [4.555, 9.963, 17.897], [3.434, 10.622, 21.501], [4.682, 7.12, 23.084], [6.155, 7.121, 21.694], [3.434, 7.124, 21.5], [7.586, 5.386, 19.876], [7.325, 10.873, 17.811], [0.577, 8.871, 23.508], [-0.016, 3.938, 14.155], [2.281, 1.905, 19.91], [8.878, 3.614, 19.378], [5.005, 7.171, 17.831], [10.09, 7.166, 17.571], [0.577, 1.87, 23.508], [4.966, 5.067, 19.823], [5.827, 5.37, 23.506], [4.915, 1.694, 16.442], [7.371, 7.199, 14.054], [7.439, 2.134, 15.637], [3.501, 7.061, 16.403], [10.152, 3.964, 17.167], [7.704, 5.247, 15.721], [7.656, 4.175, 13.276], [0.821, 2.005, 17.3], [2.35, 1.975, 15.736], [2.887, 8.804, 15.76], [4.462, 10.796, 14.31], [4.774, 1.878, 19.307], [5.893, 1.656, 14.36], [9.297, 9.009, 15.06], [4.797, 3.988, 17.562], [2.052, 7.201, 17.896], [4.84, 6.104, 15.312], [7.55, 6.965, 17.921], [7.203, 8.834, 16.324], [5.078, 3.541, 14.598], [6.192, 5.329, 14.137], [8.094, 8.908, 13.379], [3.483, 10.692, 15.984], [1.905, 10.763, 17.728], [9.013, 3.61, 15.448], [8.652, 7.172, 15.919]]}, "run_times": ["melt and quench of 2 cells with the learned potential PET-MAD, 64 runs (168 atoms): 2,034 to 7,077 s each on 4 vCPUs (AMD EPYC, Intel Xeon).", "r²SCAN relaxation, 127 runs (168 atoms): 129 to 1,223 s each on 16 vCPUs (AMD EPYC, Intel Xeon).", "HSE06 single point, 4 runs (168 atoms): 592 to 696 s each on 16 vCPUs (AMD EPYC, Intel Xeon)."]}